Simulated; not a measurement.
{"formula": "Cs3(B12H12)I", "space_group": "R-3m", "property": "spin–orbit splittings at the band edges", "method": {"name": "r²SCAN with spin–orbit coupling", "program": "dft", "known_error": "In our tests on 11 semiconductors with no atom heavier than tellurium, r²SCAN's split-off energies were typically 5% under the measured ones (in Carrier and Wei, arXiv:cond-mat/0403409), while its gaps are usually too narrow, and its spin splittings have had only one test against measurement (Sakano et al., arXiv:1205.3005)."}, "notes": ["The bands, and so the gap, were made self-consistent with spin–orbit coupling, with no atom moved.", "The crystal has an inversion, which with time reversal keeps every level twofold, so no band's spins are split.", "Coordinates of k are in the reciprocal axes of the conventional cell.", "The remaining notes are on the crystal's structure and ground state.", "The gap in r²SCAN is typically 20 to 30% too narrow, by our tests.", "With spin–orbit coupling a gap in r²SCAN is usually too narrow, so it needn't be nearer the real one than the gap without."], "structure": {"cell": {"a": 10.75, "c": 11.952}, "sites": [["Cs", "9d", 0.5, 0, 0.5], ["B", "18h", 0.0551, 0.9449, 0.3875], ["B", "18h", 0.0892, 0.9108, 0.5266], ["H", "18h", 0.0944, 0.9056, 0.3082], ["H", "18h", 0.1525, 0.8475, 0.5461], ["I", "3a", 0, 0, 0]], "relaxed_in": "r²SCAN", "starting_structure": "a calculated one from the Materials Project"}, "values": {"r²SCAN_gap_without_the_coupling_eV": 5.12, "r²SCAN_gap_with_the_coupling_eV": 4.86, "valence_top_at": "Γ", "conduction_bottom_at": "Γ", "valence_spin_splitting_meV": 0, "valence_spin_splitting_coefficient_α_eV_Å": 0, "conduction_spin_splitting_meV": 0, "conduction_spin_splitting_coefficient_α_eV_Å": 0}, "ground_state": {"method": "r²SCAN", "program": "dft", "energy_above_hull_meV_per_atom": 0, "magnetic_order": "none"}, "notes_on_the_results": {"notes": ["Without the coupling, the valence edge at the zone-boundary point k = (0.5, 0, 0.5) has three levels within 507 meV. With it, the second pair of levels there lies 275 meV lower than the first, and the third 1.03 eV lower. The closest fit to one threefold level has a split-off energy of 771 meV. That doesn't count as a value, since levels so far apart may be unrelated, and fit by chance.", "Without the coupling, the conduction edge isn't a threefold level that lies clear of the other bands, so it gets no split-off energy."]}, "run_times": {"this_property": ["r²SCAN+SOC single point with band energies (28 atoms, 3×3×3 k-mesh, with a search for the band edges over many further k-points): 12 s on 16 vCPUs (AMD EPYC)."]}}